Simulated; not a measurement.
{"title": "HF splitting its H–F bond, from starts over InF₂ and As, on bare InAs(110) (after 2 HF)", "sort": "a cation's further halogenation", "process": "chemical etching, by neutral molecules or atoms in a vacuum, with no ions, light or solvent", "equation": "*InF₂ + HF(g) → *InF₂–F + H (on 1 As), where F65 is shared with In50", "notation": "A star marks an atom that is bound to the rest of the solid, a dot a dangling bond, and (g) one molecule or atom in the gas. A cation is written with every halogen that touches it, shared ones included, and without its other anions, so that isn't its valence.", "surface": "bare InAs(110). The surface had already been through *In + *As + HF(g) → *In–F + *As–H. Then came *InF + *As + HF(g) → *InF–F + *As–H. Each earlier step gave the lowest such product that a search found, whatever its barrier. A freer search of one of those steps ended with another bond broken, and the search for this step didn't start from that form, whatever its energy.", "molecules": ["HF, hydrogen fluoride"], "series": [{"series": "A molecule parts over two of the surface's atoms (the etchant: HF; the proton's relay: none; the earlier steps: 2 × HF on one cation; the atoms to which its halves are drawn: a cation and As)", "what_changes": "the surface and its site", "here": "bare InAs(110); In and As"}, {"series": "A molecule parts over two of the surface's atoms (the etchant: HF; the proton's relay: none; the surface: bare InAs(110); the atoms to which its halves are drawn: In and As; the earlier steps' gas: HF)", "what_changes": "the number of earlier steps on that atom", "here": "2"}, {"series": "A molecule parts over two of the surface's atoms (the etchant: HX; the proton's relay: none; the surface: bare InAs(110); the earlier steps: 2 × HX on one In; the atoms to which its halves are drawn: In and As)", "what_changes": "the halogen X", "here": "F"}], "method": {"slab": "The slab was cut from the bulk crystal, with 5 atomic layers and a bare, relaxed back. The lowest 2 are held. For this record DFT relaxed all but the 24 held atoms of the slab's 64 (In₃₀As₃₀H₂F₂), in a periodic cell of 12.90 by 12.16 Å at 90° (1.57 nm²) that is 25 Å high. The cell's sides and the held atoms' places were set beforehand, with our DFT code, another plane-wave PAW code.", "dft": "Plane-wave PAW DFT in VASP 6.6.1, with a cutoff of 500 eV, a 2×2 mesh of k-points shifted from Γ by 0.5 and 0.5 of a step, Gaussian smearing of 0.01 eV and a dipole correction. Each gas is one molecule in a box, at the same cutoff. The PAW datasets are VASP's As_GW, As_d, F_GW_new, H_GW and In_d, whose projectors are applied in real space on slabs. Of an element's two, the one with the d shell as valence is for its atoms in the bonds that the search named, those that leave, those bound to N, O or F before the step, and a gas's. Structures were converged on r²SCAN+rVV10's own forces, to 0.03 eV/Å unless a doubt says otherwise, by our optimiser, in which a learned potential only chooses the next point. Each energy is then a single point from a fresh start, with its total moment held at a whole number. Where a closed shell on a slab had orbitals that polarise easily, or a narrow gap, a start with opposed moments was tried too, and a triplet if that won, if the gap was narrow or, in r²SCAN+rVV10, if one atom had filled and empty levels close together. A molecule with a small gap was tried at other total moments. Other methods began from r²SCAN+rVV10's moments, and on a slab kept an open shell's total. The lowest state is given, and that search can miss a lower one. The values in HSE06-D3(BJ), rev-vdW-DF2 and RPBE are such single points on r²SCAN+rVV10's structures, and not those methods' own minima or saddles. RPBE has no dispersion term, so can put a state that dispersion binds, as it does a large adsorbed molecule, far too high. Short launches in RPBE start each run, seed its spins, and print the charges of r²SCAN+rVV10's orbitals, which they then hold still. Their energies and forces, of which VASP can warn, aren't used. HSE06's exact exchange is on VASP's coarser grid (PRECFOCK = Fast), which by an estimate puts about 1% of such cases off by 0.02 to 0.05 eV, or over 10% of a small value.", "search": "Paths were searched with the potential PET-MAD (PET-MAD-S 1.6, learned from r²SCAN without spin), with D3(BJ) added. From 3 choices of reacting atoms it relaxed 95 poses with the bonds half made, tried to climb from 8 of them to saddles, and drove the bonds from 10 other starts, and found 14 paths, repeats included. The choices were of these sorts: over two bonded atoms; over two atoms that aren't bonded. 5 of the lowest paths were then tried in DFT. The record gives one that runs downhill from the gas if there is one, and otherwise the lowest, preferring those without side reactions. Each saddle has a negative curvature in DFT, and was followed down on both sides. A lower path, or another reaction altogether, may exist. Any barrier between the gas and the path's start wasn't searched for in DFT. Beside those counts, a second search from 27 new starts, with another learned potential, offered DFT two further paths. The path that is given came from it.", "zero_point_terms": "They are harmonic, from the vibrations of 11 atoms at and around the reacting bonds, with all the others held. DFT's are from central differences of 0.03 Å, which soften the turning of an X–H, so that a free H₂'s or HF's reads up to about 200i cm⁻¹. "}, "known_errors": ["This sort of step hasn't been checked against measurements. Where 17 saddles from the same search were set against experiments, mostly for small molecules on silicon and metals, r²SCAN+rVV10's energy from the gas was off by 0.38 eV on average (70% of their mean size), and too low in 16. These checks, and any counts of repeated searches, are from calculations in our DFT code, another code. The quickest 26 of 28 steps that were searched afresh in both codes had the same sort of outcome, though in one a search found only a part of the path. Their r²SCAN+rVV10 barriers and other energies differed by a mean 0.018 eV (under 2%), and by at most 0.05 eV but for two reaction energies (0.13 and 0.28 eV), whose searches probably found different products. The other 2 weren't compared.", "In a random 44 steps with a whole barrier, a harder search from another seed moved that by a mean 0.04 eV (3%), and lowered no highest saddle by over 0.05 eV, but in two it found only a barrier 0.3 or 0.5 eV (5 or 48%) higher. Of eight with a partial or stray path, it lowered one by 1.05 eV (75% of those barriers' mean). Of 11 with no barrier, it gave a saddle in one. ", "Energies are electronic ones, extrapolated to no smearing, with no zero-point, thermal or entropy terms and no spin–orbit coupling. They hold for this slab and coverage, and the slab's size wasn't varied for this case.", "A surface that earlier steps prepared may not be in its lowest form. "], "doubts": ["Some of these results are doubtful; see the notes after them."], "reacting_bonds": {"mechanism_searched": "The molecule's F goes to In. Its H is drawn towards As, but may end elsewhere.", "site_and_mechanism": "over two bonded atoms", "bonds_to_form": ["In49–F65"], "bonds_to_break": ["F65–H66"], "pairs_that_the_search_drew_together": ["As59–H66"], "bonds_free_to_break_or_stay": ["In49–As59"]}, "outcome": "Two saddles were found on the path. The reacting atom loses a halogen on the way, so the path doesn't end in the named product. On its path the gas has already split at other atoms by intermediate 2, at -0.91 eV in r²SCAN+rVV10, and the way on to the named cation is uphill.", "values": [{"quantity": "barrier, on a path to another product", "definition": "The energy of saddle 2 less that of the adsorbed complex. It's the path's largest rise from a minimum to a later saddle. The path itself starts 0.26 eV above the latter, and no barrier between those two was calculated. Each method takes its own largest such value, among the sound states that it calculated, so in HSE06-D3(BJ) and RPBE it's from intermediate 2 to saddle 2.", "eV": {"r²SCAN+rVV10": 0.76, "HSE06-D3(BJ)": 0.79, "rev-vdW-DF2": 0.67, "RPBE": 0.57}, "agreement": "The slab's 3 methods with dispersion span 0.12 eV, or 16% of r²SCAN+rVV10's value.", "zero_point_term_to_add_eV": {"r²SCAN+rVV10": -0.05}}, {"quantity": "saddle's energy from the gas, on a path to another product", "definition": "The energy of saddle 2 less that of the reactants apart. It's negative where the saddle lies below the gas's level. Each method takes its own largest such value, among the sound states that it calculated, so in RPBE it's from the reactants apart to saddle 1.", "eV": {"r²SCAN+rVV10": -0.21, "HSE06-D3(BJ)": -0.16, "rev-vdW-DF2": -0.16, "RPBE": -0.04}, "agreement": "The slab's 3 methods with dispersion agree on the sign, and span 0.05 eV, or 24% of r²SCAN+rVV10's value. RPBE, without dispersion, has the same sign as r²SCAN+rVV10.", "zero_point_term_to_add_eV": {"r²SCAN+rVV10": -0.01}}, {"quantity": "reverse barrier, on a path to another product", "definition": "The energy of saddle 1 less that of intermediate 2. It's the largest such rise on the way back from the path's end.", "eV": {"r²SCAN+rVV10": 0.48, "HSE06-D3(BJ)": 0.69, "rev-vdW-DF2": 0.43, "RPBE": 0.63}, "agreement": "The slab's 3 methods with dispersion span 0.26 eV, or 54% of r²SCAN+rVV10's value.", "zero_point_term_to_add_eV": {"r²SCAN+rVV10": -0.08}}, {"quantity": "largest rise, on a path to another product", "definition": "Each method's own largest rise from one state to a later one, between the reactants and the products, among the states that it calculated. In r²SCAN+rVV10 it's from the adsorbed complex to saddle 2.", "eV": {"r²SCAN+rVV10": 0.76, "HSE06-D3(BJ)": 0.79, "rev-vdW-DF2": 0.67, "RPBE": 0.57}, "agreement": "The slab's 3 methods with dispersion span 0.12 eV, or 16% of r²SCAN+rVV10's value.", "zero_point_term_to_add_eV": {"r²SCAN+rVV10": -0.05}}, {"quantity": "adsorption energy", "definition": "The energy of the adsorbed complex less that of the reactants apart. It's negative where the gas binds, before it reacts. Only places near the reacting sites were searched.", "eV": {"r²SCAN+rVV10": -0.97, "HSE06-D3(BJ)": -0.93, "rev-vdW-DF2": -0.83, "RPBE": -0.5}, "agreement": "The slab's 3 methods with dispersion agree on the sign, and span 0.14 eV, or 14% of r²SCAN+rVV10's value. RPBE, without dispersion, has the same sign as r²SCAN+rVV10.", "zero_point_term_to_add_eV": {"r²SCAN+rVV10": 0.05}}, {"quantity": "reaction energy, with further reactions", "definition": "The energy of the path's end less that of the reactants apart. It's negative where the step releases energy. The product is the minimum in which this path ends, and may not be the lowest. It isn't that of the equation as written, since other bonds have changed too (in the path's end, In49–F63 parted).", "eV": {"r²SCAN+rVV10": -0.59, "HSE06-D3(BJ)": -0.45, "rev-vdW-DF2": -0.49, "RPBE": -0.47}, "agreement": "The slab's 3 methods with dispersion agree on the sign, and span 0.14 eV, or 24% of r²SCAN+rVV10's value. RPBE, without dispersion, has the same sign as r²SCAN+rVV10.", "zero_point_term_to_add_eV": {"r²SCAN+rVV10": 0.0}}], "notes": ["Where two minima follow each other on the path, the saddle between them wasn't located. They can differ in conformation or in bonding.", "A separate search over sites and conformers found no product of this equation alone that lies more than 0.05 eV below this path's."], "states": {"about": "All of these are r²SCAN+rVV10's, unless a key names another method. An atom's number is its place in the cell, and a bonded neighbour is any atom within about 1.3 times the sum of the covalent radii, which at a saddle can be a mere contact. Energies count from the surface before the step, with any arriving gas far away. An imaginary wavenumber is from DFT's curvature along a direction that the optimiser's model gave, so its size is roughly a lower limit. Stiff vibrations are the harmonic ones above 1300 cm⁻¹, of the atoms around the reacting bonds alone. A slab's gap and edges are those of the whole thin slab at its k-points, surface states and underside included, so they aren't the material's own. Those points omit Γ, so they can overstate even the slab's gap, and serve only to compare states. Where a molecule has no bound empty level, its LUMO is a state of its box. The dipole is the whole cell's, and is positive where its positive end is on top. Bader's charges are from VASP's smooth valence density, in basins that critic2 found, and in tests lay up to 0.23 e from those of our DFT code (about 6% of Si's, and 10% of H's). ", "in_order": [{"state": "the surface before the step", "is": "a minimum", "lengths_Å": {"In49–As59": 2.59}, "stiff_vibrations_per_cm": [2165], "bonded_neighbours_Å": {"In49": "F61 1.98, F63 2.27, As59 2.59, As43 2.68, As55 3.10", "As59": "In38 2.58, In49 2.59, In53 2.63"}, "bader_charges_e": {"In49": 1.3, "As59": -0.64}, "gap_eV": {"r²SCAN+rVV10": 1.68, "HSE06-D3(BJ)": 2.01}, "band_edges_from_the_vacuum_eV": {"r²SCAN+rVV10": {"highest_filled": -5.62, "lowest_empty": -3.95}, "HSE06-D3(BJ)": {"highest_filled": -5.79, "lowest_empty": -3.77}}, "dipole_e_Å": -0.22}, {"state": "the arriving gas", "is": "a molecule of HF", "lengths_Å": {"F65–H66": 0.92}, "stiff_vibrations_per_cm": [4055], "bonded_neighbours_Å": {"F65": "H66 0.92", "H66": "F65 0.92"}, "bader_charges_e": {"F65": -0.77, "H66": 0.77}, "homo_lumo_gap_eV": {"r²SCAN+rVV10": 9.72, "HSE06-D3(BJ)": 10.73}}, {"state": "the adsorbed complex", "is": "a minimum off the path, the lowest that was found with the gas whole, which may lie at another site", "energy_eV": -0.97, "lengths_Å": {"F65–H66": 1.11, "H66–F63": 1.17, "F65–In49": 2.28}, "stiff_vibrations_per_cm": [1532, 2186], "bonded_neighbours_Å": {"In49": "F61 1.99, F65 2.28, As59 2.61, As43 2.68, As55 2.90", "F63": "H66 1.17, In53 2.16", "F65": "H66 1.11, In49 2.28", "H66": "F65 1.11, F63 1.17"}, "bader_charges_e": {"In49": 1.3, "F63": -0.77, "F65": -0.81, "H66": 0.75, "sum over the atoms from the gas": -0.06}, "gap_eV": {"r²SCAN+rVV10": 1.7, "HSE06-D3(BJ)": 2.04}, "dipole_e_Å": -0.35, "other_bonds_since_the_reactants": "F63–H66 formed, and In49–F63 parted"}, {"state": "the path's start", "is": "a minimum", "energy_eV": -0.71, "lengths_Å": {"In49–F65": 4.78, "F65–H66": 0.97, "As59–H66": 2.24, "In49–As59": 2.6}, "other_bonds_since_the_reactants": "In50–F65 formed"}, {"state": "saddle 1", "is": "a saddle", "energy_eV": -0.42, "lengths_Å": {"In49–F65": 4.68, "F65–H66": 1.38, "As59–H66": 1.66, "In49–As59": 2.6}, "angles_deg": {"H66–F65–In49": 34, "As59–In49–F65": 37}, "imaginary_wavenumber_per_cm": 551, "stiff_vibrations_per_cm": [2187], "bonded_neighbours_Å": {"In49": "F61 1.97, F63 2.31, As59 2.60, As43 2.66, As55 2.97", "As59": "H66 1.66, In38 2.59, In49 2.60, In53 2.69", "F65": "In50 2.14", "H66": "As59 1.66"}, "bader_charges_e": {"In49": 1.34, "As59": -0.61, "F65": -0.74, "H66": 0.27, "sum over the atoms from the gas": -0.47}, "gap_eV": {"r²SCAN+rVV10": 1.72, "HSE06-D3(BJ)": 2.05}, "dipole_e_Å": -0.32, "other_bonds_since_the_reactants": "In50–F65 formed"}, {"state": "intermediate 1", "is": "a minimum", "energy_eV": -0.72, "lengths_Å": {"In49–F65": 5.13, "F65–H66": 3.05, "As59–H66": 1.51, "In49–As59": 2.61}, "other_bonds_since_the_reactants": "In50–F65 formed"}, {"state": "intermediate 2", "is": "a minimum", "energy_eV": -0.91, "lengths_Å": {"In49–F65": 4.91, "F65–H66": 3.25, "As59–H66": 1.51, "In49–As59": 2.62}, "stiff_vibrations_per_cm": [2204, 2235], "bonded_neighbours_Å": {"In49": "F61 1.98, As43 2.62, As59 2.62, As55 2.65", "As59": "H66 1.51, In49 2.62, In38 2.64, In53 2.68", "F65": "In50 2.00", "H66": "As59 1.51"}, "bader_charges_e": {"In49": 1.18, "As59": -0.32, "F65": -0.75, "H66": -0.17, "sum over the atoms from the gas": -0.93}, "gap_eV": {"r²SCAN+rVV10": 1.74, "HSE06-D3(BJ)": 2.07}, "dipole_e_Å": -0.62, "other_bonds_since_the_reactants": "In50–F65 formed, and In49–F63 parted"}, {"state": "saddle 2", "is": "a saddle", "energy_eV": -0.21, "lengths_Å": {"In49–F65": 2.86, "F65–H66": 3.11, "As59–H66": 1.51, "In49–As59": 2.56}, "angles_deg": {"H66–F65–In49": 63, "As59–In49–F65": 83}, "stiff_vibrations_per_cm": [2188, 2225], "bonded_neighbours_Å": {"In49": "F61 1.96, As59 2.56, As55 2.58", "As59": "H66 1.51, In49 2.56, In38 2.64, In53 2.70", "F65": "In50 2.08", "H66": "As59 1.51"}, "bader_charges_e": {"In49": 1.27, "As59": -0.27, "F65": -0.79, "H66": -0.19, "sum over the atoms from the gas": -0.98}, "gap_eV": {"r²SCAN+rVV10": 1.69, "HSE06-D3(BJ)": 2.02}, "dipole_e_Å": -0.57, "other_bonds_since_the_reactants": "In50–F65 formed, and As43–In49 and In49–F63 parted"}, {"state": "the path's end", "is": "a minimum", "energy_eV": -0.59, "lengths_Å": {"In49–F65": 2.15, "F65–H66": 3.4, "As59–H66": 1.52, "In49–As59": 2.61}, "stiff_vibrations_per_cm": [2156, 2189], "bonded_neighbours_Å": {"In49": "F61 1.96, F65 2.15, As59 2.61, As55 2.64", "As59": "H66 1.52, In49 2.61, In38 2.65, In53 2.76", "F65": "In49 2.15, In50 2.17", "H66": "As59 1.52"}, "bader_charges_e": {"In49": 1.42, "As59": -0.29, "F65": -0.78, "H66": -0.22, "sum over the atoms from the gas": -1.0}, "gap_eV": {"r²SCAN+rVV10": 1.64, "HSE06-D3(BJ)": 1.96}, "dipole_e_Å": -0.61, "other_bonds_since_the_reactants": "In50–F65 formed, and As43–In49 and In49–F63 parted"}]}, "structures": {"about": "Positions in Å of the reacting groups and the atoms that hold them, with the vacuum along +z. The minima and saddles are r²SCAN+rVV10's. The slab is periodic in its plane, so two bonded atoms may be printed a cell apart.", "the path's start": "In38 2.24 2.97 12.74; As43 4.26 -1.47 12.80; In49 3.65 -0.14 15.04; In50 4.49 6.24 14.53; In53 0.20 0.32 14.66; As55 6.32 1.30 14.80; As59 2.19 2.00 15.15; F61 4.51 -1.27 16.41; F63 1.63 -1.11 15.47; F65 3.94 4.51 16.13; H66 3.37 3.76 15.87", "saddle 1": "In38 2.28 3.04 12.60; As43 4.27 -1.49 12.82; In49 3.77 -0.13 15.04; In50 4.39 6.04 14.71; In53 0.17 0.33 14.72; As55 6.36 1.31 14.78; As59 2.27 1.99 14.97; F61 4.53 -1.20 16.52; F63 1.68 -0.99 15.49; F65 3.69 4.46 15.97; H66 2.94 3.35 15.65", "saddle 2": "In38 2.15 3.07 12.56; As43 4.30 -1.27 13.11; In49 4.30 1.18 15.54; In50 4.56 5.83 14.78; In53 -0.21 -0.03 14.80; As55 6.69 1.66 14.70; As59 1.91 1.65 14.77; F61 4.45 0.36 17.31; F63 0.05 -1.36 16.25; F65 4.43 4.02 15.79; H66 1.59 2.74 15.76", "the path's end": "In38 2.17 3.01 12.63; As43 4.30 -1.27 13.08; In49 4.31 2.16 16.03; In50 4.53 6.05 14.68; In53 -0.18 -0.01 14.81; As55 6.63 1.70 14.85; As59 2.00 1.69 14.92; F61 4.52 1.95 17.97; F63 0.02 -1.36 16.26; F65 4.39 4.31 15.96; H66 1.34 2.84 15.65"}, "notes_on_the_results": {"doubts": ["By the path's end, In49–F63 parted too. The search didn't ask for that, and the energies include it.", "On this path In49 moves by 2.6 Å and parts from F63 and As43, so the values include pulling it from its site. The molecule may split more easily in another way."]}, "run_times": ["search for the lowest product with the learned potential PET-MAD and D3(BJ), 4 runs (62 to 66 atoms): 93 to 159 s each on 16 vCPUs (AMD EPYC, Intel Xeon).", "r²SCAN+rVV10 relaxation in VASP, with the learned potential PET-MAD choosing the steps, 15 runs (60 to 66 atoms): 517 to 1,790 s each on 32 vCPUs (AMD EPYC, Intel Xeon).", "r²SCAN+rVV10 single point in VASP, after a rough start in RPBE, 21 runs (60 to 66 atoms): 1,195 to 2,580 s each on 32 vCPUs (AMD EPYC, Intel Xeon).", "r²SCAN+rVV10 relaxation of a molecule in VASP, with the learned potential PET-MAD choosing the steps (2 atoms): 112 s on 8 vCPUs (AMD EPYC).", "r²SCAN+rVV10 single point of a molecule in VASP, after a rough start in RPBE (2 atoms): 94 s on 8 vCPUs (AMD EPYC).", "relaxations with the learned potential PET-MAD and D3(BJ) (64 atoms): 78 s on 8 vCPUs (AMD EPYC).", "search for the step's paths with the learned potential PET-MAD and D3(BJ) (66 atoms): 1,404 s on 16 vCPUs (AMD EPYC).", "starts for a second search with the learned potential PET-MAD and D3(BJ) (66 atoms): 169 s on 8 vCPUs (AMD EPYC).", "searches for saddles and their ends with a learned potential, and not DFT (66 atoms): 67 s on one shared H100.", "single points on a second search's paths with the learned potential PET-MAD and D3(BJ) (66 atoms): 36 s on 4 vCPUs (AMD EPYC).", "r²SCAN+rVV10 search for saddles and their ends in VASP, with the learned potential PET-MAD choosing the steps (66 atoms): 20,818 s on 32 vCPUs (AMD EPYC).", "rev-vdW-DF2 single point of a molecule in VASP, after a rough start in RPBE (2 atoms): 34 s on 8 vCPUs (AMD EPYC).", "RPBE single point of a molecule in VASP, after a rough start in RPBE (2 atoms): 20 s on 8 vCPUs (AMD EPYC).", "HSE06-D3(BJ) single point of a molecule in VASP, after a rough start in RPBE (2 atoms): 30 s on 8 vCPUs (AMD EPYC).", "rev-vdW-DF2 single point in VASP, after a rough start in RPBE, 6 runs (64 to 66 atoms): 849 to 1,197 s each on 32 vCPUs (AMD EPYC, Intel Xeon).", "RPBE single point in VASP, after a rough start in RPBE, 6 runs (64 to 66 atoms): 557 to 648 s each on 32 vCPUs (AMD EPYC, Intel Xeon).", "HSE06-D3(BJ) single point in VASP, after a rough start in RPBE, 6 runs (64 to 66 atoms): 9,784 to 16,003 s each on 32 vCPUs (AMD EPYC, Intel Xeon).", "r²SCAN+rVV10 force constants by finite differences in VASP, 6 runs (64 to 66 atoms): 9,033 to 15,420 s each on 32 vCPUs (AMD EPYC, Intel Xeon).", "r²SCAN+rVV10 force constants by finite differences in VASP (2 atoms): 263 s on 8 vCPUs (AMD EPYC)."]}